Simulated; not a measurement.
{"formula": "SrUO4", "space_group": "Pbcm", "property": "orbital make-up of the electronic states", "method": {"name": "r²SCAN, with Löwdin's projections of the states", "program": "our DFT code", "known_error": "In our tests on 61 crystals, our DFT code and VASP agreed within 0.05 eV on a centre and 1 point on a share nine times in ten, but another choice of orbitals often changes a share by 10 to 60% of itself, and typically moves a centre by 0.1 eV, or by 0.3 for an early metal's d and 0.7 for a metal's p."}, "notes": ["Our DFT code projects the states on free atoms' orbitals, made orthogonal by Löwdin's method, and our own script averages over energy, so counts and shares are approximate.", "A shell's centre is the mean energy of the middle 80% of its filled states, over all its element's atoms, and its marks are the means around their 10% and 90% points. Its count includes its share of the bonds, so a formally empty shell has one too.", "What a shell has below the lowest energy that is counted, as in the 2s bands of N, O and F, is left out, so its count can be short.", "Energies are from the valence-band top, and states are counted down to −12 eV. A shell may have gaps between its marks, so its centre is a mean and needn't be a level. Weight in a distant band can pull a mark far out, and the centre too.", "In reality the 5f states of U are much changed by spin–orbit coupling and by correlation, which are left out, so their figures are only a rough guide.", "The shares of the highest filled and the lowest empty state are means over any states that are degenerate with them. Those within 0.3 eV can differ, since a flatter band nearby can outweigh that state.", "The rest of the states lies in shells that aren't named, such as most elements' outer s, or in no orbital, as between the atoms. Most metals' empty p shells aren't projected on, so their neighbours' counts and shares take in part of that weight.", "The empty d shell of Sr is projected on for the shares, and not for the counts.", "The d shells of Sr and U are wide enough to take in part of the neighbours' states, so their weight in the filled states can be too high.", "The remaining notes are on the crystal's structure and ground state.", "A real form can lie above another if it is made at high pressure or temperature. DFT can also misrank two forms, as r²SCAN puts rutile above anatase, and hcp Co above bcc.", "Where empty 5f levels set the gap, that in r²SCAN can be far narrower than a hybrid functional's, and we haven't tested it against measurement.", "With spin–orbit coupling a gap in r²SCAN is usually too narrow, so it needn't be nearer the real one than the gap without."], "values": {"filled_shells": {"U 6d": {"electrons_per_atom": 1.7, "centre_eV": -3.18, "lower_mark_eV": -4.0, "upper_mark_eV": -1.9}, "U 5f": {"electrons_per_atom": 2.5, "centre_eV": -1.77, "lower_mark_eV": -2.9, "upper_mark_eV": -0.4}, "O 2p": {"electrons_per_atom": 4.6, "centre_eV": -2.08, "lower_mark_eV": -3.6, "upper_mark_eV": -0.5}}, "shares_within_0.3_eV_of_the_valence_band_top_percent": {"O 2p": 72, "U 5f": 16, "Sr 4d": 2, "the rest": 10}, "shares_within_0.3_eV_of_the_conduction_band_bottom_percent": {"U 5f": 99}, "shares_of_the_highest_filled_state_percent": {"O 2p": 70, "U 5f": 17, "Sr 4d": 1, "the rest": 12}, "shares_of_the_lowest_empty_state_percent": {"U 5f": 98, "Sr 4d": 1}}, "structure": {"cell": {"a": 5.515, "b": 7.978, "c": 8.148}, "sites": [["Sr", "4d", 0.4773, 0.1989, 0.25], ["U", "4a", 0, 0, 0], ["O", "4c", 0.1717, 0.25, 0], ["O", "4d", 0.1373, 0.5335, 0.25], ["O", "8e", 0.3009, 0.5808, 0.5798]], "relaxed_in": "r²SCAN", "starting_structure": "a calculated one from the Materials Project"}, "ground_state": {"method": "r²SCAN", "program": "our DFT code", "energy_above_hull_meV_per_atom": 19, "magnetic_order": "none"}, "notes_on_the_results": {"notes": ["The remaining notes are on the crystal's structure and ground state.", "The crystal lies 19 meV per atom above another structure of this formula, one from the Materials Project in space group R-3m."]}, "run_times": {"this_property": ["Our DFT code, r²SCAN single point with density of states, 2 runs (24 atoms, 60 k-points, 490-point k-mesh for the density of states): 37 to 42 s each on 16 vCPUs (AMD EPYC).", "Of these, the runs added for the analysis of the shells (methods run: r²SCAN) used 11 vCPU-minutes.", "Of these, the runs added for the analysis of the band edges (methods run: r²SCAN) used 9.9 vCPU-minutes.", "A calculation may also rest on runs that weren't added for it."]}}